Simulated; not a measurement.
{"formula": "Cd(SO2)2(AsF6)2", "space_group": "Fdd2", "property": "relaxed structure and formation energy", "method": {"name": "r²SCAN", "program": "dft", "known_error": "On oxides and halides in our tests, it missed measured formation enthalpies by 0.07 eV per atom and volumes by 1% on average. Its competing phases and elements may have used any of our builds. Put on one zero, their energies agreed within 0.13 meV per atom in nine of ten, but about one magnetic run in fifty ended in another state."}, "notes": ["The hull is built from a list of measured and predicted phases of these elements, in the same method. Most of those were relaxed by a learned potential and then loosely by DFT, which in a few left the potential's cell as it was.", "A label such as O1 counts that element's sites, in the structure's order.", "The gap of a halide in r²SCAN is typically 25 to 35% too narrow, by our tests."], "caution": "Some of these results are doubtful; see the notes after them.", "structure": {"cell": {"a": 15.277, "b": 17.871, "c": 8.398}, "sites": [["Cd", "8a", 0, 0, 0.0424], ["As", "16b", 0.0793, 0.196, 0.9314], ["S", "16b", 0.0752, 0.1221, 0.4273], ["O", "16b", 0.0586, 0.0755, 0.2911], ["O", "16b", 0.1124, 0.4325, 0.656], ["F", "16b", 0.0031, 0.1985, 0.0827], ["F", "16b", -0.0011, 0.1847, 0.7917], ["F", "16b", 0.0908, 0.4414, 0.0372], ["F", "16b", 0.0867, 0.4547, 0.3251], ["F", "16b", 0.084, 0.097, 0.955], ["F", "16b", 0.0749, 0.293, 0.9123]], "relaxed_in": "r²SCAN", "before_relaxation": {"source": "a calculated one from the Materials Project", "space_group": "Fdd2", "cell": {"a": 15.773, "b": 18.566, "c": 9.172}, "sites": [["Cd", "8a", 0, 0, 0], ["As", "16b", 0.0896, 0.194, 0.9211], ["S", "16b", 0.0889, 0.1472, 0.4372], ["O", "16b", 0.0681, 0.1005, 0.3173], ["O", "16b", 0.0938, 0.4507, 0.6625], ["F", "16b", 0.0072, 0.2043, 0.0487], ["F", "16b", 0.0171, 0.1825, 0.779], ["F", "16b", 0.0745, 0.4304, 0.0539], ["F", "16b", 0.0852, 0.4516, 0.3209], ["F", "16b", 0.0874, 0.0974, 0.9591], ["F", "16b", 0.0936, 0.2881, 0.8942]]}}, "values": {"formation_energy_eV_per_atom": -1.976, "energy_above_hull_meV_per_atom": 26, "cohesive_energy_eV_per_atom": 3.62, "band_gap_eV": 3.73, "gap_is_direct": true, "least_direct_gap_eV": 3.73, "density_g_per_cm3": 3.58, "volume_Å3_per_atom": 13.65, "magnetic_order": "none", "dimensions_of_bonding": 3, "is_polar": true, "nearest_neighbours_Å": {"S–O": 1.44, "As–F": 1.71, "Cd–F": 2.28}, "neighbours": {"Cd": "4 F (2 at 2.28 and 2 at 2.40 Å) and 4 O (2 at 2.31 and 2 at 2.64 Å) [CdF₄O₄ triangular dodecahedron]", "As": "6 F at 1.71 to 1.78 Å [AsF₆ octahedron]", "S": "2 O at 1.44 and 1.45 Å (117° apart)", "O1": "1 S at 1.44 Å and 1 Cd at 2.64 Å (S–O–Cd 170°)", "O2": "1 S at 1.45 Å and 1 Cd at 2.31 Å (S–O–Cd 158°)", "F1, F2, F3 and F6": "1 As at 1.71 to 1.74 Å", "F4 and F5": "1 As at 1.77 to 1.78 Å and 1 Cd at 2.28 to 2.40 Å (As–F–Cd 140 to 162°)"}, "lowest_mixture_of_other_formulas": [{"formula": "Cd(AsF3)(AsF6)2", "space_group": "P2_12_12_1", "share_of_atoms": 0.452, "formation_energy_eV_per_atom": -2.324, "structure_is_by_analogy": true}, {"formula": "CdS2O6F2", "space_group": "P-3", "share_of_atoms": 0.262, "formation_energy_eV_per_atom": -1.627, "structure_is_from": "Alexandria"}, {"formula": "SOF2", "space_group": "P2_1/c", "share_of_atoms": 0.191, "formation_energy_eV_per_atom": -1.619, "structure_is_from": "the Materials Project"}, {"formula": "AsF3", "space_group": "Pna2_1", "share_of_atoms": 0.095, "formation_energy_eV_per_atom": -2.271, "structure_is_from": "the Materials Project"}], "energy_above_that_mixture_meV_per_atom": 26}, "notes_on_the_results": {"notes": ["DFT reaches this structure both by itself and after a learned potential has taken the relaxation's first steps. No distortion of lower symmetry was looked for, except any that an order of spins or orbitals brings, so the crystal may be unstable against one.", "The crystal's relaxation moved far from the starting structure.", "Through its 4 O and 4 F, Cd shares corners with 4 As. Through its 6 F, As shares corners with 2 Cd. That count leaves out S.", "The formation energy is relative to hcp Cd, black As (not its usual form), orthorhombic S₈, O₂ molecules and F₂ molecules.", "Another structure of this formula, one from the Materials Project in space group Fdd2 too, is level with the crystal, and has nearly the same volume.", "No moments survive from a start with parallel spins.", "The band gap is direct, at Γ."]}, "run_times": {"relaxation_and_ground_state": ["The learned potential PET-MAD, first guess at the structure, which DFT may not use (42 atoms): 19 s on 4 vCPUs (Intel Xeon).", "r²SCAN single point, 3 runs (42 atoms): from 20 s (16 k-points, spin-polarised) to 33 s (96 k-points) on 16 vCPUs (AMD EPYC), summing to 77 s.", "r²SCAN relaxation, 3 runs (42 atoms): from 19 s (3×3×3 k-mesh, 2 steps) to 37 s (16 k-points, 12 steps) on 16 vCPUs (AMD EPYC), summing to 88 s.", "r²SCAN single point with band energies, 2 runs (42 atoms, 3×3×3 k-mesh): 11 s (bands at 4 k-points) and 36 s (bands at 51 k-points) on 16 vCPUs (AMD EPYC).", "Together these used 58 vCPU-minutes."]}}